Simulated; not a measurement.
{"formula": "Cs2Zn3GeAs4", "space_group": "C222", "property": "band gap", "method": {"name": "HSE06, without phonons or spin–orbit coupling, but for the values that name the coupling", "program": "dft", "known_error": "In our tests on 27 semiconductors to which it gave under 1 eV, HSE06 missed the measured gap by 0.2 eV on average."}, "notes": ["The change that spin–orbit coupling makes to the gap is from HSE06 made self-consistent with it.", "The gap with the coupling is the one to compare with measurement.", "In our tests on 16 gaps under 4 eV, HSE06 with the coupling was 0.2 eV narrower than measured on average, and it can be 1 eV narrower in an ionic crystal."], "caution": "Some of these results are doubtful; see the notes after them.", "structure": {"cell": {"a": 5.821, "b": 15.123, "c": 5.813}, "sites": [["Cs", "4k", 0.25, 0.25, 0.2446], ["Zn", "2a", 0, 0, 0], ["Zn", "2b", 0, 0.5, 0], ["Zn", "2c", 0.5, 0, 0.5], ["Ge", "2d", 0, 0, 0.5], ["As", "8l", 0.2425, 0.0992, 0.7419]], "relaxed_in": "r²SCAN+rVV10", "starting_structure": "a calculated one, made by putting other elements into a structure from the Materials Project or the Crystallography Open Database and relaxing it with the learned potential PET-OMat"}, "values": {"band_gap_eV": 0.2, "gap_type": "direct", "valence_top_at": "Γ", "conduction_bottom_at": "Γ", "least_direct_gap_eV": 0.2, "band_gap_with_spin_orbit_eV": 0.08, "least_direct_gap_with_spin_orbit_eV": 0.08}, "ground_state": {"method": "r²SCAN+rVV10", "program": "dft", "energy_above_hull_meV_per_atom": 0, "band_gap_eV": 0.0, "magnetic_order": "none"}, "notes_on_the_results": {"notes": ["In so narrow a gap the coupling may have inverted the bands, which this calculation doesn't check.", "The remaining notes are on the crystal's structure and ground state.", "The ground state's bands, in r²SCAN+rVV10, touch or overlap only slightly, and that functional can close a real gap."]}, "run_times": {"this_property": ["HSE06 single point with band energies, 12 runs (10 atoms): from 12 s (24 k-points, bands at 5 k-points) to 37 s (75 k-points, bands at 5 k-points) on 16 vCPUs, summing to 4.0 min.", "r²SCAN+SOC single point with band energies (10 atoms, 120 k-points, with a search for the band edges over many further k-points): 21 s on 16 vCPUs (AMD EPYC).", "HSE06+SOC single point with band energies, 5 runs (10 atoms, 36 k-points): from 2.7 min (bands at 4 k-points) to 6.3 min (bands at 7 k-points) on 32 vCPUs (Intel Xeon), summing to 18 min.", "r²SCAN single point (10 atoms, 36 k-points): 6 s on 4 vCPUs (AMD EPYC).", "r²SCAN single point (10 atoms, 420 k-points): 10 s on 16 vCPUs (AMD EPYC).", "r²SCAN single point with band energies, 2 runs (10 atoms, 200 k-points): 18 s (bands at 168 k-points) and 22 s (bands at 519 k-points) on 16 vCPUs (AMD EPYC).", "r²SCAN single point with band energies, 2 runs (10 atoms, 200 k-points): 17 s (bands at 17 k-points) and 45 s (bands at 18 k-points) on 4 vCPUs.", "Together these used 11 vCPU-hours."]}}